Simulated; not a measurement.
{"material": "amorphous Al₆₆Y₃₄ oxide", "nominal_atomic_percent": {"Al": 26.4, "O": 60.0, "Y": 13.6}, "how_its_cells_were_made": "The learned potential PET-MAD-S 1.6 cooled 6 melts of about 100 atoms (starting temperature 3400 to 4100 K) at 76 to 91 K/ps, with its pressure corrected to DFT's, to 45% of their starting temperature, and then to 300 K in a few ps. VASP, in r²SCAN+rVV10 without spin, then relaxed each glass's atoms and volume at 0 K. Springs kept the hot anions from pairing. So fast a quench leaves more disorder than a real glass has, and the composition may really crystallise or unmix.", "cell": "Number 4 of 6. One cell's values scatter about the glass's.", "atoms_in_the_cell": {"Al": 27, "O": 60, "Y": 13}, "structure": {"method": "A learned potential's quench, last relaxed in r²SCAN+rVV10 by our DFT code.", "cubic_cell_side_angstrom": 10.615, "positions_angstrom": {"Al": [[10.47, 2.47, 10.11], [4.1, 0.72, 9.78], [7.53, 6.73, 3.05], [8.02, 9.8, 2.72], [7.3, 3.77, 3.28], [7.04, 6.09, 0.01], [5.89, 8.57, 8.99], [0.61, 7.31, 6.63], [1.38, 10.21, 4.95], [6.86, 5.57, 5.86], [9.7, 5.55, 0.73], [9.57, 8.87, 0.23], [9.81, 8.66, 4.61], [7.32, 2.46, 10.54], [5.32, 3.05, 5.41], [0.7, 1.96, 6.92], [9.2, 2.12, 2.35], [2.99, 7.05, 9.03], [6.3, 10.35, 0.83], [3.31, 1.85, 7.38], [8.97, 7.12, 8.99], [3.57, 8.97, 0.47], [2.13, 2.47, 4.53], [5.9, 0.44, 7.07], [7.18, 8.93, 6.15], [4.87, 5.74, 2.09], [7.88, 4.01, 8.55]], "O": [[2.7, 10.33, 10.27], [4.87, 1.84, 6.59], [7.0, 9.45, 7.85], [7.06, 0.79, 10.25], [6.96, 7.27, 5.95], [7.7, 5.36, 4.21], [4.8, 10.46, 8.38], [5.28, 4.78, 5.81], [9.49, 8.94, 9.04], [0.14, 4.33, 10.5], [4.87, 0.96, 0.74], [5.35, 5.83, 0.37], [0.82, 1.29, 5.06], [7.7, 2.77, 1.61], [2.34, 1.83, 2.79], [5.31, 9.08, 0.03], [6.67, 2.53, 4.42], [7.19, 7.44, 9.48], [8.0, 5.85, 1.53], [8.77, 2.66, 9.44], [10.13, 0.7, 7.28], [0.9, 2.55, 8.68], [3.53, 3.65, 1.04], [0.5, 9.02, 0.97], [0.68, 9.07, 6.13], [0.15, 5.75, 2.18], [1.87, 7.96, 8.0], [8.51, 8.19, 3.31], [3.15, 9.19, 2.14], [8.56, 9.72, 5.38], [1.41, 4.04, 4.06], [10.19, 3.31, 6.43], [1.45, 5.77, 6.25], [8.38, 5.32, 9.65], [6.29, 10.21, 2.63], [3.7, 2.24, 9.03], [2.26, 2.91, 6.44], [5.66, 9.81, 5.74], [5.7, 4.27, 2.64], [0.02, 2.3, 1.38], [10.43, 0.6, 10.19], [3.18, 5.91, 2.69], [7.41, 1.33, 7.05], [6.42, 3.57, 9.53], [5.81, 7.1, 2.84], [3.67, 7.53, 5.16], [2.29, 0.43, 7.32], [3.11, 10.19, 4.82], [8.1, 9.49, 0.96], [9.72, 7.13, 0.01], [10.1, 6.52, 7.81], [10.17, 7.04, 5.12], [4.5, 7.7, 8.37], [3.86, 3.05, 4.43], [2.77, 7.47, 0.11], [0.56, 9.36, 3.59], [9.01, 0.58, 3.1], [7.75, 4.59, 6.97], [2.79, 5.34, 8.83], [9.08, 3.24, 3.69]], "Y": [[3.22, 5.41, 4.99], [0.91, 9.99, 8.62], [0.84, 4.66, 8.1], [1.52, 7.54, 2.21], [1.24, 0.29, 1.56], [4.53, 2.32, 2.44], [10.16, 4.87, 4.87], [8.83, 1.5, 5.42], [1.57, 4.02, 1.87], [4.65, 8.95, 3.78], [3.53, 9.05, 6.73], [4.31, 4.19, 9.8], [8.53, 0.33, 8.66]]}}, "density": {"method": "The volume that VASP's r²SCAN+rVV10 gave after the learned potential's quench.", "known_error": "It was 4% from the measured density (root mean square) in 45 oxide glasses and dense films.", "g_per_cm3": 3.95}, "thermal_conductivity": {"method": "Calculated by the harmonic theory of Allen and Feldman, in r²SCAN+rVV10 without spin, by our plane-wave PAW DFT code. That relaxed the cell's atoms again at its volume, to 0.003 eV/Å, and found its force constants by perturbation theory, at 500 eV and Γ. They were interpolated to 4×4×4 wavevectors, with the long-ranged forces of the Born charges. A mode's diffusivity sums its couplings to the others by the heat flux, and we gave that sum's delta function a Gaussian's standard deviation of 1.3 meV, which is four spacings of the lower half of the modes. The modes have Bose–Einstein statistics, and the structure is frozen at every temperature. Anharmonicity, the long free paths of sound waves, any electrons' heat and a film's interfaces are left out.", "known_error": "It usually reads low, and it failed its check on films. For about 55 bulk oxide glasses at room temperature, it gave a median 0.8 of the measured value, and 0.65 to 1.1 for eight in ten. About a quarter of those were measured as diffusivities, which we multiplied by our own heat capacities. For 19 oxide and nitride films the median was 0.8 too, but that range was 0.5 to 1.6, and it predicted the changes between one laboratory's films no better than assuming none. In–Zn and In–Ga–Zn oxides read 0.45 to 0.75, and no oxide of Hf or Zr could be checked. Other temperatures are nearly unchecked, and the cold values can be much lower still, as Si₃N₄'s was at 100 K.", "at_300_k_w_per_m_k": 1.12, "along_x_y_and_z_at_300_k_w_per_m_k": [1.06, 1.16, 1.13], "by_temperature_w_per_m_k": {"100 K": 0.503, "150 K": 0.733, "200 K": 0.902, "250 K": 1.03, "300 K": 1.12, "400 K": 1.23, "500 K": 1.3, "600 K": 1.34}}, "dielectric_response": {"method": "Perturbation theory in r²SCAN+rVV10 by our DFT code, on a shifted 2×2×2 mesh, with the ions' part from the harmonic modes at Γ. One soft mode can dominate that part in a cell.", "known_error": "These weren't themselves checked against measurements. In 356 oxide cells both constants were a median 2% above those of a method in VASP, whose static constant erred by about 25% against measured oxides. That one was 1.6 to 1.8 times too high for five of nine films with much La or Zr, and only 0.4 to 0.6 of the four highest measured constants, those of Nb₂O₅, SrTa₂O₆, LaLuO₃ and a bismuth borate.", "electronic_dielectric_constant": 3.2, "static_dielectric_constant": 15.4, "mean_born_charges_e": {"Al": 2.74, "O": -2.02, "Y": 3.64}}, "run_times": ["r²SCAN+rVV10 relaxation, perturbation theory with a field and Allen–Feldman sums in our DFT code (100 atoms): 407 s on 16 vCPUs (AMD EPYC)."]}